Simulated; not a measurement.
{"formula": "Rb2PaTaO6", "space_group": "P4mm", "property": "relaxed structure and formation energy", "method": {"name": "r²SCAN", "program": "dft", "known_error": "On compounds of Pa to Cm in our tests, with or without rVV10, it missed over 50 measured formation enthalpies by 0.07 to 0.08 eV per atom and 147 volumes by 2.2% on average. Its competing phases and elements may have used any of our builds. Put on one zero, their energies agreed within 0.13 meV per atom in nine of ten, but about one magnetic run in fifty ended in another state."}, "notes": ["A learned potential took the relaxation's first steps, and DFT finished it. No distortion of lower symmetry was looked for, except any that an order of spins or orbitals brings, so the crystal may be unstable against one.", "The values with spin–orbit coupling rest on a further run, with no atom moved. All the others leave it out. With Pa to Cm we haven't tested the coupling's effect on the formation energy against measurement, and it can differ much between functionals and between programs.", "The hull is built from a list of measured and predicted phases of these elements, in the same method. Most of those were relaxed by a learned potential and then loosely by DFT, which in a few left the potential's cell as it was.", "In our tests the cohesive energies of 22 transition metals missed by 0.4 eV per atom on average, and a compound carries its elements' errors in proportion.", "In our tests the cohesive energies of Th to Cm missed by up to 1 eV per atom.", "A label such as O1 counts that element's sites, in the structure's order.", "The formation energy is relative to bcc Rb, tetragonal Pa, bcc Ta and O₂ molecules.", "Our list of phases has no other structure of this formula, so none was compared.", "Few compounds of Pa have been made, so a missing competing phase is likelier than usual.", "Protactinium has no stable isotope, so this crystal is radioactive.", "Where empty 5f levels set the gap, that in r²SCAN can be far narrower than a hybrid functional's, and we haven't tested it against measurement.", "With spin–orbit coupling a gap in r²SCAN is usually too narrow, so it needn't be nearer the real one than the gap without."], "values": {"formation_energy_eV_per_atom": -3.093, "energy_above_hull_meV_per_atom": 12, "cohesive_energy_eV_per_atom": 6.38, "band_gap_eV": 3.38, "gap_is_direct": true, "least_direct_gap_eV": 3.38, "density_g_per_cm3": 7.4, "volume_Å3_per_atom": 15.24, "magnetic_order": "none", "formation_energy_with_spin_orbit_eV_per_atom": -3.101, "band_gap_with_spin_orbit_eV": 3.23, "least_direct_gap_with_spin_orbit_eV": 3.29, "dimensions_of_bonding": 3, "is_polar": true, "nearest_neighbours_Å": {"Ta–O": 1.82, "Pa–O": 2.17, "Rb–O": 2.96}, "neighbours": {"Rb": "12 O (4 at 2.96, 4 at 2.97 and 4 at 3.08 Å) [RbO₁₂ cuboctahedron]", "Pa": "6 O (1 at 2.17, 1 at 2.19 and 4 at 2.20 Å) [PaO₆ octahedron]", "Ta": "6 O (1 at 1.82, 4 at 2.00 and 1 at 2.54 Å) [TaO₆ octahedron, uneven bonds, angles 83 to 97°]", "O1": "2 Pa at 2.17 and 2.19 Å (180° apart) and 4 Rb at 2.96 Å", "O2": "2 Ta at 1.82 and 2.54 Å (180° apart) and 4 Rb at 2.96 Å", "O3": "1 Ta at 2.00 Å, 1 Pa at 2.20 Å and 4 Rb (2 at 2.97 and 2 at 3.08 Å)"}, "shortest_distances_of_other_pairs_Å": {"Rb–Ta": 3.57, "Rb–Pa": 3.64}, "lowest_mixture_of_other_formulas": [{"formula": "RbPaO3", "space_group": "Pm-3m", "share_of_atoms": 0.5, "formation_energy_eV_per_atom": -3.357, "structure_is_from": "the Materials Project"}, {"formula": "RbTaO3", "space_group": "C2/m", "share_of_atoms": 0.5, "formation_energy_eV_per_atom": -2.854, "structure_is_from": "the Materials Project"}], "energy_above_that_mixture_meV_per_atom": 12}, "structure": {"cell": {"a": 5.912, "c": 4.361}, "sites": [["Rb", "2c", 0.5, 0, 0], ["Pa", "1a", 0, 0, 0.487], ["Ta", "1b", 0.5, 0.5, 0.54], ["O", "1a", 0, 0, 0.9857], ["O", "1b", 0.5, 0.5, 0.9584], ["O", "4d", 0.2626, 0.2626, 0.4818]], "relaxed_in": "r²SCAN", "before_relaxation": {"source": "a calculated one from the Alexandria database", "space_group": "P4mm", "cell": {"a": 5.958, "c": 4.409}, "sites": [["Rb", "2c", 0.5, 0, 0], ["Pa", "1a", 0, 0, 0.4866], ["Ta", "1b", 0.5, 0.5, 0.5395], ["O", "1a", 0, 0, 0.9852], ["O", "1b", 0.5, 0.5, 0.9564], ["O", "4d", 0.262, 0.262, 0.4816]]}}, "notes_on_the_results": {"notes": ["Through its 6 O, Pa shares corners with 2 Pa (Pa–O–Pa 180°) and 4 Ta. Through its 6 O, Ta shares corners with 4 Pa and 2 Ta (Ta–O–Ta 180°). That count leaves out Rb.", "No moments survive from a start with parallel spins.", "The band gap is direct, at Z."]}, "run_times": {"relaxation_and_ground_state": ["The learned potential PET-MAD, first guess at the structure, which DFT may not use (10 atoms): 15 s on 4 vCPUs (Intel Xeon).", "r²SCAN single point, 3 runs (10 atoms): from 12 s (48 k-points) to 23 s (72 k-points, spin-polarised) on 4 vCPUs (Intel Xeon), summing to 51 s.", "r²SCAN relaxation (10 atoms, 72 k-points, 6 steps): 23 s on 4 vCPUs (Intel Xeon).", "r²SCAN single point with band energies, 3 runs (10 atoms, 54 k-points): from 14 s (bands at 6 k-points) to 17 s (bands at 67 k-points) on 4 vCPUs (Intel Xeon), summing to 46 s.", "r²SCAN+SOC single point with band energies (10 atoms, 48 k-points, bands at 9 k-points): 30 s on 4 vCPUs (Intel Xeon).", "r²SCAN+SOC single point with band energies (10 atoms, 48 k-points, with a search for the band edges over many further k-points): 20 s on 16 vCPUs (Intel Xeon).", "Together these used 16 vCPU-minutes."]}}